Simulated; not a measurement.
{"series": "Exchange of OMe in Ge(OMe)4 with a co-reactant, in the gas", "what_changes": "the co-reactant", "about": "These values are gathered from the members' own records, and the series may have further members that aren't given here. A pair of members is compared in the methods that have both. The methods disagree on it if two put it in opposite orders, each by more than any stated margin, and it's otherwise too close to tell if one is within that margin. Signs are counted likewise. A percentage is null where the mean size is within the margin. Agreement between methods doesn't show that they're right.", "quantities": [{"quantity": "the reaction's enthalpy at 298 K, in kJ/mol", "methods_and_checks": ["Single points, in Gaussian bases, on PBE0-D3(BJ) structures, with shared vibrational and spin–orbit terms. CCSD(T) is in a triple-zeta basis, with MP2's correction to quadruple zeta. A member may never have been made. The check that follows covers only the members that are marked as within it. On 30 measured exchange enthalpies (nearly all the mean, per ligand, of replacing all of a centre's halides, methyls or hydrides with HF or water), ωB97M-V is off by a mean of 5 kJ/mol (11%), and passes the marks that were set beforehand."], "members": [{"member": "HF, which leaves F on the centre and gives H–OMe", "ωB97M-V": -25.9, "PBE0-D3(BJ)": -25.4, "r²SCAN-D4": -28.8, "ωB97M(2)": -24.1, "CCSD(T)": -19.2}, {"member": "NH3, which leaves NH2 on the centre and gives H–OMe", "ωB97M-V": 21.0, "PBE0-D3(BJ)": 18.2, "r²SCAN-D4": 24.3, "ωB97M(2)": 23.3, "CCSD(T)": 22.8}, {"member": "H2O, which leaves OH on the centre and gives H–OMe", "ωB97M-V": 1.7, "PBE0-D3(BJ)": 0.6, "r²SCAN-D4": 1.1, "ωB97M(2)": 2.6, "CCSD(T)": 3.9}, {"member": "H2S, which leaves SH on the centre and gives H–OMe", "ωB97M-V": -5.6, "PBE0-D3(BJ)": -14.7, "r²SCAN-D4": -7.7, "ωB97M(2)": -4.7, "CCSD(T)": -2.5}], "agreement": {"margin": 4.0, "all methods": {"on_each_member's_sign": {"agree": 2, "disagree": 0, "too_close_to_tell": 2}, "on_each_pair's_order": {"agree": 6, "disagree": 0}}, "PBE0-D3(BJ) against ωB97M-V": {"on_each_member's_sign": {"agree": 3, "disagree": 0, "too_close_to_tell": 1}, "on_each_pair's_order": {"agree": 6, "disagree": 0}, "mean_difference": -3.12, "mean_absolute_difference_as_percent_of_the_mean_size": 24.9, "mean_absolute_difference_in_changes_between_members_as_percent_of_their_mean_size": 20.6}, "r²SCAN-D4 against ωB97M-V": {"on_each_member's_sign": {"agree": 3, "disagree": 0, "too_close_to_tell": 1}, "on_each_pair's_order": {"agree": 6, "disagree": 0}, "mean_difference": -0.575, "mean_absolute_difference_as_percent_of_the_mean_size": 16.4, "mean_absolute_difference_in_changes_between_members_as_percent_of_their_mean_size": 13.6}, "ωB97M(2) against ωB97M-V": {"on_each_member's_sign": {"agree": 3, "disagree": 0, "too_close_to_tell": 1}, "on_each_pair's_order": {"agree": 6, "disagree": 0}, "mean_difference": 1.47, "mean_absolute_difference_as_percent_of_the_mean_size": 10.9, "mean_absolute_difference_in_changes_between_members_as_percent_of_their_mean_size": 3.4}, "CCSD(T) against ωB97M-V": {"on_each_member's_sign": {"agree": 2, "disagree": 0, "too_close_to_tell": 2}, "on_each_pair's_order": {"agree": 6, "disagree": 0}, "mean_difference": 3.45, "mean_absolute_difference_as_percent_of_the_mean_size": 25.5, "mean_absolute_difference_in_changes_between_members_as_percent_of_their_mean_size": 10.5}}}, {"quantity": "the saddle point's enthalpy over the separate reactants at 298 K, in kJ/mol", "methods_and_checks": ["Single points, in Gaussian bases, on PBE0-D3(BJ) structures, with shared vibrational and spin–orbit terms. CCSD(T) is in a triple-zeta basis, with MP2's correction to quadruple zeta. A member may never have been made. The check that follows covers only the members that are marked as within it. A check on 9 measured activation energies (of β-hydride elimination from alkyls of B, Al and Ga, and of the decay of SiH4, Si2H6 and GeH4) missed its marks, as only 5 gave a saddle in PBE0. With ωB97M-V added for such saddles, 9 of the same cases give one, and ωB97M-V is off by a mean of 10 kJ/mol (6.3%), and most on Si2H6, whose saddle lies under its products. Its changes between like molecules are 83% off, and too few are clear for a verdict. Any complex of the two reactants isn't calculated here. Where a Lewis acid meets a base such as NH3 or H2O, the barrier from their complex can be higher by 100 kJ/mol or more."], "members": [{"member": "HF, which leaves F on the centre and gives H–OMe", "ωB97M-V": 18.7, "PBE0-D3(BJ)": 18.7, "r²SCAN-D4": 5.5, "ωB97M(2)": 23.6, "CCSD(T)": 30.0}, {"member": "NH3, which leaves NH2 on the centre and gives H–OMe", "ωB97M-V": 67.9, "PBE0-D3(BJ)": 58.5, "r²SCAN-D4": 53.7, "ωB97M(2)": 72.0, "CCSD(T)": 74.2}, {"member": "H2O, which leaves OH on the centre and gives H–OMe", "ωB97M-V": 50.9, "PBE0-D3(BJ)": 46.8, "r²SCAN-D4": 35.3, "ωB97M(2)": 54.5, "CCSD(T)": 58.0}, {"member": "H2S, which leaves SH on the centre and gives H–OMe", "ωB97M-V": 72.7, "PBE0-D3(BJ)": 56.2, "r²SCAN-D4": 49.8, "ωB97M(2)": 74.8, "CCSD(T)": 78.4}], "agreement": {"margin": 4.0, "all methods": {"on_each_member's_sign": {"agree": 4, "disagree": 0}, "on_each_pair's_order": {"agree": 5, "disagree": 0, "too_close_to_tell": 1}}, "PBE0-D3(BJ) against ωB97M-V": {"on_each_member's_sign": {"agree": 4, "disagree": 0}, "on_each_pair's_order": {"agree": 5, "disagree": 0, "too_close_to_tell": 1}, "mean_difference": -7.5, "mean_absolute_difference_as_percent_of_the_mean_size": 14.3, "mean_absolute_difference_in_changes_between_members_as_percent_of_their_mean_size": 30.6}, "r²SCAN-D4 against ωB97M-V": {"on_each_member's_sign": {"agree": 4, "disagree": 0}, "on_each_pair's_order": {"agree": 5, "disagree": 0, "too_close_to_tell": 1}, "mean_difference": -16.5, "mean_absolute_difference_as_percent_of_the_mean_size": 31.4, "mean_absolute_difference_in_changes_between_members_as_percent_of_their_mean_size": 17.0}, "ωB97M(2) against ωB97M-V": {"on_each_member's_sign": {"agree": 4, "disagree": 0}, "on_each_pair's_order": {"agree": 5, "disagree": 0, "too_close_to_tell": 1}, "mean_difference": 3.67, "mean_absolute_difference_as_percent_of_the_mean_size": 7.0, "mean_absolute_difference_in_changes_between_members_as_percent_of_their_mean_size": 5.0}, "CCSD(T) against ωB97M-V": {"on_each_member's_sign": {"agree": 4, "disagree": 0}, "on_each_pair's_order": {"agree": 6, "disagree": 0}, "mean_difference": 7.6, "mean_absolute_difference_as_percent_of_the_mean_size": 14.5, "mean_absolute_difference_in_changes_between_members_as_percent_of_their_mean_size": 9.8}}}]}